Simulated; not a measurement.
{"material": "amorphous Al₄₆Hf₂₈Si₂₀La₆ oxide", "family": "amorphous high-κ oxides", "design": {"base": "Al", "second": "Si", "second_percent": 20, "third": "Hf", "third_percent": 28, "fourth": "La", "fourth_percent": 6, "nitrogen": 0}, "nominal_atomic_percent": {"Al": 16.79, "Hf": 10.22, "La": 2.19, "O": 63.5, "Si": 7.3}, "method": "One cell of this glass, which learned potentials quenched from the melt and DFT then relaxed. One cell's values scatter about the glass's. Springs kept the hot anions from pairing. So fast a quench leaves more disorder than a real glass has, and the composition may really crystallise or unmix. VASP then calculated the cells in r²SCAN+rVV10 at one k-point, without spin. A cell counts as relaxed if no force is over 0.15 eV/Å. A learned potential proposes how the ions follow a strain or a field, and directions in which it slides are pinned. That can leave one cell's modulus a fifth too high. The moduli are Voigt's averages, an upper bound. Neighbours are counted within 1.32 times the cation's usual distance to its three nearest anions, and their means are over the cations. The mean bond length averages each kind of bond's median. The formation energy is from the elements' crystals and molecules, whose runs had their own cutoff and k-meshes, with no correction. The electrons' responses are plain r²SCAN's. The spectrum is of independent electrons on a finer mesh, with the empty bands raised by HSE06's shift. Tauc's line is fitted where α is 30,000 to 200,000 per cm, and no gap is given where it ends well below the cells' lowest transitions. The index is at 633 nm, from ε∞ in a finite field, with that spectrum's dispersion.", "check_against_measurements": {"summary": "Against measurements on dense films and bulk glasses of oxides and oxynitrides, this method's mean error, and its root-mean-square error in a change, were: density 1% low and 5% (45 cases); Young's modulus 18% low and 21% (29 cases); index 1% high and 3% (34 cases); dielectric constant κ 3% low and 37% (76 cases); Tauc gap 13% low and 23% (31 cases, and 1 with no value). Over amorphous materials of all sorts, they were 1% high and 2% for 50 bond lengths, and 1% high and 13% for 53 coordination numbers. No formation energy or thermal conductivity was compared.", "properties": {"density": {"bar": "met", "least_change_taken_as_resolved": "12%"}, "Young's modulus": {"bar": "missed, with an error in a change of 21% (23% among films), against a bar of 11% and 64% for predicting no change", "least_change_taken_as_resolved": "26%"}, "refractive index": {"bar": "missed, with an error in a change of 4.1% among films, against a bar of 3.5% and 19% for predicting no change", "least_change_taken_as_resolved": "7%"}, "dielectric constant κ": {"bar": "missed, with an error in a change of 37% (45% among films), against a bar of 15% and 90% for predicting no change", "least_change_taken_as_resolved": "57%"}, "Tauc gap": {"bar": "missed, with an error in a change of 23%, against a bar of 9% and 39% for predicting no change", "least_change_taken_as_resolved": "26%"}, "mean bond length": {"bar": "missed, with an error in a change of 2.7% among films, against a bar of 2% and 22% for predicting no change", "least_change_taken_as_resolved": "4%"}, "mean coordination number": {"bar": "missed, with an error in a change of 13% (15% among films), against a bar of 10% and 69% for predicting no change", "least_change_taken_as_resolved": "17%"}}}, "atoms_in_the_cell": {"Al": 16, "Hf": 10, "La": 2, "O": 61, "Si": 7}, "density_g_per_cm3": 5.266, "youngs_modulus_gpa": 124.201, "mean_coordination": 5.2, "mean_bond_length_angstrom": 1.974, "formation_energy_ev_per_atom": -3.34, "static_dielectric_constant": 11.191, "refractive_index": 1.797, "tauc_gap_ev": 6.1, "bulk_modulus_gpa": 101.064, "shear_modulus_gpa": 47.947, "electronic_dielectric_constant": 3.165, "hse06_gap_between_levels_at_gamma_ev": 5.466, "failures": [], "structure_from_the_learned_potential": {"cubic_cell_side_angstrom": 10.508, "positions_angstrom": {"Al": [[1.524, 8.847, 3.095], [5.355, 6.451, 5.565], [3.238, 4.089, 6.04], [10.494, 9.901, 7.034], [7.49, 5.161, 6.843], [6.605, 4.062, 3.958], [9.511, 4.009, 10.325], [3.153, 3.499, 3.429], [8.556, 2.318, 7.682], [2.262, 0.808, 5.316], [0.363, 1.417, 9.582], [1.747, 3.793, 8.77], [4.973, 9.448, 6.563], [4.569, 8.138, 3.564], [0.567, 1.993, 1.913], [6.741, 0.158, 9.089]], "Hf": [[10.128, 9.265, 10.417], [9.032, 2.589, 4.754], [0.295, 6.313, 7.66], [3.208, 8.963, 0.45], [3.602, 2.739, 0.339], [6.64, 8.743, 0.577], [8.945, 5.766, 2.663], [7.86, 7.925, 8.201], [4.745, 5.901, 1.888], [5.126, 1.657, 4.973]], "La": [[4.73, 6.292, 8.769], [1.363, 5.786, 0.734]], "O": [[10.414, 8.941, 3.669], [0.42, 5.837, 3.061], [8.162, 9.623, 9.554], [6.345, 0.113, 5.768], [4.874, 3.561, 3.982], [6.755, 4.82, 2.304], [2.211, 7.471, 3.995], [5.7, 7.919, 2.161], [6.245, 9.439, 7.904], [6.931, 1.743, 8.208], [3.745, 8.482, 7.466], [9.6, 2.536, 9.051], [1.878, 4.087, 7.117], [4.808, 8.365, 10.075], [7.068, 2.355, 4.39], [3.306, 0.486, 0.892], [1.147, 8.539, 1.278], [5.425, 2.782, 1.223], [0.274, 4.816, 9.151], [6.423, 6.829, 7.11], [2.948, 2.438, 4.977], [10.379, 10.5, 8.697], [9.384, 5.617, 0.773], [8.712, 1.134, 6.279], [0.827, 0.612, 6.182], [8.151, 10.037, 4.092], [8.803, 6.198, 7.45], [8.682, 9.079, 1.543], [2.419, 2.159, 2.303], [7.081, 7.226, 9.837], [7.849, 3.514, 0.179], [3.44, 9.188, 2.581], [2.132, 6.803, 8.635], [8.626, 3.662, 6.573], [1.004, 8.438, 7.069], [0.275, 3.406, 0.934], [10.265, 1.965, 3.427], [4.699, 2.47, 9.213], [1.98, 0.11, 3.639], [0.535, 6.139, 5.706], [2.952, 4.452, 9.87], [2.386, 4.779, 4.458], [5.167, 8.281, 5.205], [8.799, 9.217, 6.588], [8.288, 7.421, 3.458], [6.096, 0.066, 0.17], [3.326, 6.954, 1.039], [0.193, 0.705, 0.7], [9.95, 7.73, 9.119], [3.309, 4.432, 1.897], [4.674, 6.337, 3.82], [4.85, 2.867, 6.66], [8.613, 4.279, 3.877], [6.672, 5.235, 5.26], [2.019, 9.29, 9.38], [1.904, 2.179, 9.457], [6.474, 4.309, 8.092], [4.595, 0.866, 3.258], [3.845, 0.212, 5.909], [5.583, 5.112, 0.182], [4.142, 5.552, 6.493]], "Si": [[3.218, 0.501, 2.55], [2.288, 8.347, 8.079], [6.491, 3.923, 0.859], [5.68, 2.906, 8.056], [8.915, 8.893, 3.187], [7.928, 10.291, 5.677], [1.408, 6.105, 4.369]]}}, "structure_relaxed_by_dft": {"cubic_cell_side_angstrom": 10.496, "positions_angstrom": {"Al": [[1.529, 8.839, 3.081], [5.348, 6.439, 5.559], [3.226, 4.088, 6.031], [10.47, 9.893, 7.019], [7.485, 5.153, 6.836], [6.61, 4.05, 3.958], [9.506, 4.004, 10.321], [3.156, 3.5, 3.423], [8.545, 2.314, 7.681], [2.258, 0.812, 5.309], [0.37, 1.409, 9.563], [1.742, 3.793, 8.757], [4.964, 9.437, 6.548], [4.536, 8.106, 3.561], [0.578, 1.988, 1.908], [6.719, 0.154, 9.078]], "Hf": [[10.1, 9.26, 10.403], [9.03, 2.571, 4.757], [0.298, 6.305, 7.651], [3.199, 8.966, 0.442], [3.591, 2.749, 0.35], [6.628, 8.734, 0.582], [8.922, 5.751, 2.662], [7.853, 7.91, 8.196], [4.752, 5.887, 1.882], [5.126, 1.659, 4.968]], "La": [[4.713, 6.279, 8.766], [1.363, 5.798, 0.726]], "O": [[10.411, 8.918, 3.663], [0.413, 5.854, 3.052], [8.142, 9.609, 9.546], [6.327, 0.104, 5.756], [4.876, 3.557, 3.972], [6.76, 4.808, 2.301], [2.236, 7.47, 3.986], [5.682, 7.896, 2.16], [6.233, 9.426, 7.892], [6.919, 1.737, 8.196], [3.742, 8.464, 7.447], [9.603, 2.539, 9.039], [1.858, 4.113, 7.105], [4.802, 8.374, 10.056], [7.058, 2.347, 4.404], [3.296, 0.496, 0.885], [1.146, 8.522, 1.268], [5.412, 2.771, 1.242], [0.276, 4.817, 9.147], [6.417, 6.818, 7.106], [2.944, 2.444, 4.975], [10.35, 10.49, 8.68], [9.36, 5.606, 0.773], [8.693, 1.126, 6.288], [0.814, 0.624, 6.169], [8.155, 10.036, 4.092], [8.799, 6.187, 7.44], [8.671, 9.067, 1.548], [2.428, 2.158, 2.307], [7.071, 7.211, 9.839], [7.852, 3.483, 0.187], [3.437, 9.181, 2.566], [2.128, 6.811, 8.649], [8.614, 3.657, 6.569], [0.998, 8.434, 7.059], [0.295, 3.402, 0.93], [10.272, 1.966, 3.424], [4.693, 2.476, 9.212], [1.981, 0.109, 3.633], [0.534, 6.157, 5.692], [2.954, 4.46, 9.841], [2.38, 4.778, 4.447], [5.154, 8.264, 5.194], [8.782, 9.195, 6.583], [8.263, 7.409, 3.464], [6.087, 0.074, 0.18], [3.341, 6.95, 1.022], [0.206, 0.696, 0.694], [9.943, 7.728, 9.101], [3.297, 4.428, 1.885], [4.672, 6.308, 3.817], [4.837, 2.859, 6.657], [8.609, 4.258, 3.874], [6.666, 5.225, 5.256], [2.021, 9.307, 9.356], [1.907, 2.179, 9.435], [6.469, 4.306, 8.086], [4.601, 0.864, 3.256], [3.832, 0.214, 5.909], [5.578, 5.082, 0.178], [4.135, 5.541, 6.487]], "Si": [[3.224, 0.504, 2.546], [2.285, 8.348, 8.066], [6.491, 3.896, 0.862], [5.674, 2.901, 8.051], [8.905, 8.878, 3.19], [7.911, 10.277, 5.678], [1.409, 6.108, 4.357]]}}, "run_times": ["melt and quench on the learned potential PET-MAD-S 1.6 (with VASP's single points, to correct its pressure), 6 runs (96 to 104 atoms): 9,882 to 11,354 s each on 4 vCPUs (AMD EPYC).", "r²SCAN+rVV10 relaxation in VASP, 6 runs (96 to 104 atoms): 275 to 551 s each on 16 vCPUs (AMD EPYC, Intel Xeon).", "r²SCAN response to a field in VASP, 4 runs (96 to 101 atoms): 1,489 to 2,055 s each on 16 vCPUs (AMD EPYC).", "r²SCAN+rVV10 force constants in VASP, 4 runs (96 to 101 atoms): 424 to 991 s each on 16 vCPUs (AMD EPYC, Intel Xeon).", "r²SCAN+rVV10 elastic constants in VASP, 6 runs (96 to 104 atoms): 784 to 2,797 s each on 16 vCPUs (AMD EPYC).", "HSE06 levels in VASP, 4 runs (96 to 101 atoms): 220 to 248 s each on 16 vCPUs (AMD EPYC).", "r²SCAN optical spectrum in VASP, 4 runs (96 to 101 atoms): 485 to 686 s each on 16 vCPUs (AMD EPYC)."]}